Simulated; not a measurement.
{"formula": "LiNi2P2", "space_group": "I4/mmm", "property": "phonon spectrum", "method": {"name": "harmonic phonons by finite displacements in r²SCAN", "program": "The DFT code for the forces and phonopy 4.13 for the interpolation, with our own scripts for the force constants and sums", "known_error": "In our tests on crystals that r²SCAN makes metals without moments, the entropy at 298 K was typically 2% from the measured one and at worst 13% too low (13 crystals), the highest optical frequency at Γ, without any longitudinal shift, typically 4% and at worst 14% (14), and the zone's boundary wasn't tested."}, "notes": ["The force constants are from frozen waves at 10 distinct wavevectors, on a superlattice that is at least 10 Å across.", "The electrons are smeared by 0.15 eV, which weakens any anomaly that comes from the Fermi surface.", "The sums over the modes are given whether or not the crystal survives to each temperature, and leave out anharmonicity, thermal expansion and the electrons' part.", "The k-points can move a metal's low modes far: in our tests a denser mesh raised one by half in one metal, and made a large imaginary one real in another.", "An instability that the Fermi surface causes between the calculated wavevectors could be missed, as could a weak one to a uniform strain.", "The Debye temperature is that of a Debye spectrum with the same mean frequency, and can lie far from the usual one, which rests on the sound waves.", "The dispersion's lines are in the reciprocal axes of the conventional cell, and run from Γ up to the wave that doubles the primitive cell. A point with * is interpolated, which is least sure for the lowest branches, and can make a real mode imaginary.", "Wavevectors q are in the reciprocal axes of the conventional cell."], "values": {"has_imaginary_modes": false, "highest_frequency_cm-1": 486, "optical_frequencies_at_gamma_cm-1": [167, 170, 170, 226, 227, 227, 335, 335, 343, 343, 343, 486], "frequencies_at_zone_boundary_cm-1": {"q = (0, 0, 1)": [85, 85, 159, 159, 177, 181, 219, 227, 227, 327, 340, 340, 340, 340, 478], "q = (1/2, 0, 1/2)": [109, 112, 118, 168, 176, 191, 215, 224, 242, 313, 328, 332, 335, 336, 477], "q = (1/2, 1/2, 0)": [126, 168, 176, 190, 194, 217, 226, 234, 245, 324, 326, 328, 340, 365, 466]}, "dispersion_cm-1": {"(ζ, 0, 0)": {"ζ = 0": [0, 0, 0, 167, 170, 170, 226, 227, 227, 335, 335, 343, 343, 343, 486], "ζ = 1/4*": [52, 71, 125, 155, 172, 182, 219, 226, 229, 320, 324, 330, 339, 354, 481], "ζ = 1/2": [108, 118, 121, 155, 190, 194, 214, 224, 243, 317, 317, 329, 336, 349, 481], "ζ = 3/4*": [87, 121, 146, 152, 180, 192, 218, 225, 233, 327, 335, 336, 337, 337, 481], "ζ = 1": [85, 85, 159, 159, 177, 181, 219, 227, 227, 327, 340, 340, 340, 340, 478]}, "(ζ, ζ, 0)": {"ζ = 0": [0, 0, 0, 167, 170, 170, 226, 227, 227, 335, 335, 343, 343, 343, 486], "ζ = 1/8*": [50, 64, 79, 164, 170, 177, 222, 227, 228, 326, 328, 333, 343, 350, 482], "ζ = 1/4": [95, 109, 152, 161, 178, 193, 217, 230, 232, 311, 317, 329, 349, 351, 474], "ζ = 3/8*": [125, 136, 178, 190, 196, 212, 217, 233, 235, 308, 325, 330, 345, 360, 468], "ζ = 1/2": [126, 168, 176, 190, 194, 217, 226, 234, 245, 324, 326, 328, 340, 365, 466]}, "(0, 0, ζ)": {"ζ = 0": [0, 0, 0, 167, 170, 170, 226, 227, 227, 335, 335, 343, 343, 343, 486], "ζ = 1/4*": [28, 28, 66, 167, 168, 168, 225, 226, 226, 335, 335, 340, 343, 343, 483], "ζ = 1/2": [55, 55, 125, 164, 164, 170, 222, 226, 226, 332, 336, 336, 342, 342, 479], "ζ = 3/4*": [76, 76, 161, 161, 166, 175, 220, 227, 227, 328, 338, 338, 341, 341, 478], "ζ = 1": [85, 85, 159, 159, 177, 181, 219, 227, 227, 327, 340, 340, 340, 340, 478]}}, "density_of_states": {"bin_width_cm-1": 25, "percent_of_modes": [0, 0, 1, 3, 5, 6, 10, 11, 9, 13, 0, 0, 9, 22, 3, 0, 0, 0, 2, 5]}, "mean_frequency_cm-1": 249, "mean_frequency_by_element_cm-1": {"Li": 227, "Ni": 188, "P": 320}, "debye_temperature_of_the_mean_frequency_K": 477, "widest_gap_cm-1": 101, "branch_groups": [{"branches": 9, "range_cm-1": [0, 249], "kinetic_energy_percent": {"Ni": 55, "Li": 32, "P": 13}}, {"branches": 5, "range_cm-1": [306, 365], "kinetic_energy_percent": {"P": 78, "Ni": 20}}, {"branches": 1, "range_cm-1": [466, 486], "kinetic_energy_percent": {"P": 97}}], "zero_point_energy_meV_per_atom": 46.2, "vibrational_free_energy_meV_per_atom": {"50 K": 46, "100 K": 44, "200 K": 33, "298 K": 12, "600 K": -92, "1000 K": -289}, "vibrational_entropy_J_per_K_mol_atoms": {"50 K": 1.2, "100 K": 5.7, "200 K": 16.2, "298 K": 24.4, "600 K": 40.6, "1000 K": 53.1}, "isochoric_heat_capacity_J_per_K_mol_atoms": {"50 K": 3.2, "100 K": 10.7, "200 K": 19.0, "298 K": 21.9, "600 K": 24.1, "1000 K": 24.6}, "isochoric_specific_heat_at_298_K_J_per_g_K": 0.587, "mean_on_site_force_constant_N_per_m": {"Li": 21, "Ni": 143, "P": 206}, "rms_displacement_along_one_axis_at_298_K_Å": {"Li": 0.153, "Ni": 0.08, "P": 0.075}, "rms_displacement_along_one_axis_at_0_K_Å": {"Li": 0.104, "Ni": 0.043, "P": 0.046}, "rms_displacement_by_axis_at_298_K_Å": {"Li": {"c": 0.158, "perpendicular to c": 0.151}, "Ni": {"c": 0.08, "perpendicular to c": 0.08}, "P": {"c": 0.07, "perpendicular to c": 0.078}}}, "structure": {"cell": {"a": 3.733, "c": 9.143}, "sites": [["Li", "2a", 0, 0, 0], ["Ni", "4d", 0, 0.5, 0.25], ["P", "4e", 0, 0, 0.3817]], "relaxed_in": "r²SCAN", "starting_structure": "a measured one from the Crystallography Open Database"}, "ground_state": {"method": "r²SCAN", "program": "dft", "energy_above_hull_meV_per_atom": 0, "magnetic_order": "none"}, "notes_on_the_results": {"notes": ["The zone's boundary is listed only where a wave doubles the cell. The softest mode there has 73% of its kinetic energy on Ni and 27% on P, and moves the atoms mostly perpendicular to c. Ni moves furthest."]}, "run_times": {"this_property": ["r²SCAN single point (5 atoms, 2,048 k-points): 21 s on 4 vCPUs (Intel Xeon).", "r²SCAN single point, 35 runs: from 18 s (5 atoms, 2,048 k-points) to 2.4 min (20 atoms, 512 k-points) on 16 vCPUs (Intel Xeon), summing to 44 min.", "phonopy, phonon spectrum and thermal properties from given force constants (5 atoms): 1 s on 4 vCPUs (AMD EPYC).", "phonopy, phonon density of states from given force constants (5 atoms): 1 s on 4 vCPUs (AMD EPYC).", "phonopy, phonon dispersion from given force constants (5 atoms): 1 s on 4 vCPUs (AMD EPYC).", "Together these used 12 vCPU-hours."]}}